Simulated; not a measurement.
{"formula": "CsAuCl3", "space_group": "I4/mmm", "property": "Seebeck coefficient against doping and temperature", "of": {"carriers": "holes"}, "method": {"name": "Boltzmann equation at a constant relaxation time, on r²SCAN's bands with spin–orbit coupling and without rVV10", "program": "The DFT code and BoltzTraP2 26.3.1", "known_error": "In our tests on 18 doped crystals with gaps under 1 eV in r²SCAN, it missed 76 measured coefficients by 24 μV/K in the median, and nine in ten by under 100."}, "notes": ["BoltzTraP2 interpolated the bands from 354 k-points that symmetry leaves distinct, and misses further points near the edges by about 1 meV.", "Each mass is that of one parabolic band with as many holes and the same conductivity or Seebeck coefficient. Those are of the holes alone, and count the undoped crystal's own among them.", "The values without an axis are for grains of all orientations side by side.", "While one sign of carrier conducts, the coefficient depends on how the relaxation time changes with energy, and not on its length. The second set of values has scattering in proportion to the density of states, which in doped crystals missed measurements by more, nearly always falling short, and sometimes had the wrong sign.", "The highest power factor is sought among the dopings of 10¹⁷ to 10²¹ per cm³ that give the coefficient the carriers' own sign, and leave the Fermi level within 0.5 eV of the gap.", "Doping only moves the Fermi level in the static crystal's bands, which is crude at 10²¹ per cm³. Phonon drag and polarons are left out, and whether the crystal can be so doped or so heated isn't calculated."], "caution": "Some of these results are doubtful; see the notes after them.", "structure": {"cell": {"a": 7.342, "c": 10.799}, "sites": [["Cs", "4d", 0, 0.5, 0.25], ["Au", "2a", 0, 0, 0], ["Au", "2b", 0, 0, 0.5], ["Cl", "4e", 0, 0, 0.2143], ["Cl", "8h", 0.2744, 0.2744, 0]], "relaxed_in": "r²SCAN+rVV10", "starting_structure": "a measured one from the Crystallography Open Database"}, "values": {"net_doping_per_cm3": [1e+18, 1e+19, 1e+20, 1e+21], "seebeck_coefficient_microvolt_per_K": {"300 K": [484, 289, 123, 32], "600 K": [305, 385, 205, 62], "900 K": [-8, 214, 250, 87]}, "seebeck_coefficient_with_scattering_by_density_of_states_microvolt_per_K": {"300 K": [420, 227, 66, 19], "600 K": [286, 314, 134, 32], "900 K": [-36, 159, 183, 53]}, "seebeck_coefficient_by_axis_microvolt_per_K": {"a": {"300 K": [483, 289, 122, 32], "600 K": [288, 384, 204, 62], "900 K": [-27, 201, 250, 88]}, "c": {"300 K": [490, 295, 127, 36], "600 K": [569, 395, 208, 61], "900 K": [469, 422, 254, 77]}}, "conductivity_over_relaxation_time_1e18_per_ohm_m_s": {"300 K": [0.11, 1.1, 10, 59], "600 K": [0.15, 0.91, 8.4, 56], "900 K": [1.0, 1.2, 7.2, 51]}, "conductivity_over_relaxation_time_by_axis_1e18_per_ohm_m_s": {"a": {"300 K": [0.16, 1.6, 14, 82], "600 K": [0.21, 1.3, 12, 77], "900 K": [1.5, 1.7, 9.9, 71]}, "c": {"300 K": [0.024, 0.24, 2.3, 14], "600 K": [0.026, 0.21, 1.9, 13], "900 K": [0.12, 0.22, 1.6, 12]}}, "undoped_seebeck_coefficient_microvolt_per_K": {"300 K": -77, "600 K": -52, "900 K": -39}, "undoped_seebeck_coefficient_with_scattering_by_density_of_states_microvolt_per_K": {"300 K": 202, "600 K": -18, "900 K": -62}, "undoped_seebeck_coefficient_by_axis_microvolt_per_K": {"a": {"300 K": -117, "600 K": -76, "900 K": -58}, "c": {"300 K": 1053, "600 K": 627, "900 K": 473}}, "undoped_conductivity_over_relaxation_time_1e18_per_ohm_m_s": {"300 K": 0.00031, "600 K": 0.12, "900 K": 1.0}, "undoped_conductivity_over_relaxation_time_by_axis_1e18_per_ohm_m_s": {"a": {"300 K": 0.00046, "600 K": 0.17, "900 K": 1.5}, "c": {"300 K": 3.2e-05, "600 K": 0.012, "900 K": 0.11}}, "undoped_carriers_of_each_sign_per_cm3": {"300 K": 1300000000000000.0, "600 K": 6e+17, "900 K": 6.2e+18}, "fermi_level_below_the_valence_band_top_eV": {"300 K": [-0.08, -0.02, 0.07, 0.26], "600 K": [-0.21, -0.11, 0.03, 0.25], "900 K": [-0.25, -0.2, -0.03, 0.23]}, "conductivity_mass_in_electron_masses": {"300 K": [0.25, 0.25, 0.28, 0.47], "600 K": [0.31, 0.31, 0.33, 0.51], "900 K": [0.38, 0.38, 0.4, 0.55]}, "seebeck_mass_in_electron_masses": {"300 K": [0.93, 0.93, 1.0, 1.1], "600 K": [1.0, 1.0, 1.1, 1.1], "900 K": [1.1, 1.1, 1.1, 1.0]}, "highest_power_factor_over_relaxation_time_1e10_W_per_m_K2_s": {"300 K": 15, "600 K": 39, "900 K": 56}, "doping_at_that_power_factor_per_cm3": {"300 K": 9e+19, "600 K": 2e+20, "900 K": 3e+20}, "seebeck_coefficient_at_that_power_factor_microvolt_per_K": {"300 K": 129, "600 K": 149, "900 K": 166}, "gap_of_these_bands_eV": 0.53}, "ground_state": {"method": "r²SCAN+rVV10", "program": "dft", "energy_above_hull_meV_per_atom": 0, "magnetic_order": "none"}, "notes_on_the_results": {"notes": ["The undoped crystal's own electrons and holes change the coefficient by 10 μV/K or more up to 10¹⁸ per cm³ at 600 K and up to 10¹⁹ at 900 K, and the second set's often at heavier doping and lower temperature too. Those values, of which some even have their sign reversed, hang on the gap, and on giving electrons and holes the same relaxation time. r²SCAN usually makes a gap too narrow. HSE06 gives these bands a gap of 0.94 eV.", "The bands have a gap of 0.53 eV, against a gap of 0.56 eV without spin–orbit coupling.", "Within 0.3 eV of their top, the valence bands have maxima at a point near k = (0.4, 0, 0.01) (4 valleys). Here k is in the reciprocal axes of the conventional cell. Valleys with a barrier of under 15 meV between them count as one.", "The undoped values hang on the gap, and the coefficient above all on the assumption that electrons and holes have the same relaxation time. At 300 K the two sets disagree even in its sign, so the bands alone don't settle it. At 300 K they hold only for a perfect crystal, since a real one's defects can outnumber so few carriers. At 300 K the coefficient can be tens of μV/K off, since the sums count no state over 18 kT from the Fermi level.", "The remaining notes are on the crystal's structure and ground state.", "In our tests on compounds of Rh, Ir, Pd, Pt or Au with oxygen or a halogen, so narrow a gap in r²SCAN+rVV10 was typically 45 to 65% narrower than HSE06's, which may itself be too wide."]}, "run_times": {"this_property": ["r²SCAN single point, 2 runs (10 atoms): 6 s (3×3×3 k-mesh) and 9 s (5×5×5 k-mesh) on 4 vCPUs.", "r²SCAN single point with band energies, 2 runs (10 atoms, 75 k-points): 8 s (bands at 24 k-points) and 17 s (bands at 62 k-points) on 4 vCPUs.", "r²SCAN+SOC single point with band energies, 4 runs (10 atoms, 75 k-points): from 11 s (bands at 18 k-points) to 38 s (bands at 136 k-points) on 16 vCPUs (AMD EPYC), summing to 1.8 min.", "BoltzTraP2, band interpolation and Boltzmann transport (10 atoms, 4 bands, 354 irreducible k-points): 8 s on 4 vCPUs (AMD EPYC).", "BoltzTraP2, band interpolation and search for valleys (10 atoms, 4 bands, 354 irreducible k-points): 7 s on 4 vCPUs (AMD EPYC).", "Together these used 33 vCPU-minutes."]}}